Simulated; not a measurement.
{"formula": "MgH2", "space_group": "P4_2/mnm", "property": "phonon spectrum", "method": {"name": "harmonic phonons by finite displacements in r²SCAN", "program": "The DFT code for the forces and phonopy 4.13 for the interpolation, with our own scripts for the force constants and sums", "known_error": "In our tests of r²SCAN on insulators without moments, the highest optical frequency at Γ, without any longitudinal shift, was typically 1.3% from the measured one (91 crystals) and the entropy at 298 K 1.2% (62), with nine in ten within about 6 and 4%, but one soft polar mode was 30% too low."}, "notes": ["The force constants are from frozen waves at 24 distinct wavevectors, on a superlattice that is at least 21 Å across.", "The LO–TO splitting is from Born charges and ε∞ found by perturbation theory with r²SCAN.", "The sums over the modes are given whether or not the crystal survives to each temperature, and leave out anharmonicity and thermal expansion.", "An instability between the calculated wavevectors could be missed, as could a weak one to a uniform strain.", "The Debye temperature is that of a Debye spectrum with the same mean frequency, and can lie far from the usual one, which rests on the sound waves.", "The dispersion's lines are in the reciprocal axes of the conventional cell, and run from Γ up to the wave that doubles the primitive cell. A point with * is interpolated, which is least sure for the lowest branches, and can make a real mode imaginary. At ζ = 0 the longitudinal modes have their shift for that direction.", "The remaining notes are on the crystal's structure and ground state.", "The gap in r²SCAN is typically 20 to 30% too narrow, by our tests."], "values": {"has_imaginary_modes": false, "highest_frequency_cm-1": 1517, "optical_frequencies_at_gamma_cm-1": [197, 308, 308, 314, 564, 564, 838, 892, 1008, 1008, 1156, 1224, 1224, 1326, 1517], "frequencies_at_zone_boundary_cm-1": {"M": [114, 114, 162, 162, 281, 281, 612, 612, 757, 757, 993, 993, 1041, 1041, 1229, 1229, 1488, 1488], "A": [154, 154, 239, 239, 375, 375, 576, 576, 637, 637, 1096, 1096, 1160, 1160, 1214, 1214, 1455, 1455], "X": [156, 156, 201, 201, 232, 232, 520, 520, 807, 807, 947, 947, 1088, 1088, 1253, 1253, 1488, 1488], "R": [171, 171, 204, 204, 389, 389, 619, 619, 630, 630, 1048, 1048, 1142, 1142, 1308, 1308, 1426, 1426], "Z": [178, 178, 218, 218, 365, 365, 642, 642, 645, 645, 1119, 1119, 1199, 1199, 1231, 1231, 1419, 1419]}, "dispersion_cm-1": {"(ζ, 0, 0)": {"ζ = 0": [0, 0, 0, 197, 308, 309, 314, 564, 803, 838, 892, 1008, 1008, 1156, 1224, 1326, 1427, 1517], "ζ = 1/8*": [48, 57, 67, 195, 286, 304, 352, 564, 803, 834, 896, 1003, 1015, 1151, 1226, 1315, 1436, 1516], "ζ = 1/4": [92, 110, 130, 188, 264, 290, 409, 562, 803, 825, 907, 990, 1033, 1137, 1230, 1295, 1453, 1510], "ζ = 3/8*": [128, 159, 175, 186, 236, 266, 471, 549, 804, 815, 924, 971, 1060, 1115, 1238, 1275, 1471, 1502], "ζ = 1/2": [156, 156, 201, 201, 232, 232, 520, 520, 807, 807, 947, 947, 1088, 1088, 1253, 1253, 1488, 1488]}, "(ζ, ζ, 0)": {"ζ = 0": [0, 0, 0, 197, 308, 309, 314, 564, 803, 838, 892, 1008, 1008, 1156, 1224, 1326, 1427, 1517], "ζ = 1/8*": [47, 67, 112, 192, 284, 289, 377, 572, 799, 830, 900, 1006, 1013, 1146, 1226, 1306, 1442, 1516], "ζ = 1/4": [85, 119, 181, 205, 232, 278, 470, 590, 787, 810, 923, 1002, 1026, 1118, 1226, 1272, 1463, 1507], "ζ = 3/8*": [107, 151, 158, 168, 263, 280, 565, 606, 767, 778, 961, 996, 1037, 1076, 1227, 1242, 1481, 1494], "ζ = 1/2": [114, 114, 162, 162, 281, 281, 612, 612, 757, 757, 993, 993, 1041, 1041, 1229, 1229, 1488, 1488]}, "(0, 0, ζ)": {"ζ = 0": [0, 0, 0, 197, 308, 308, 314, 564, 564, 838, 1008, 1008, 1156, 1224, 1224, 1303, 1326, 1517], "ζ = 1/8*": [70, 70, 134, 232, 298, 298, 351, 575, 575, 826, 1026, 1026, 1162, 1219, 1219, 1288, 1340, 1510], "ζ = 1/4": [121, 121, 250, 273, 273, 299, 440, 605, 605, 788, 1066, 1066, 1180, 1212, 1212, 1278, 1355, 1487], "ζ = 3/8*": [158, 158, 240, 240, 330, 352, 545, 632, 632, 727, 1104, 1104, 1204, 1204, 1205, 1258, 1383, 1454], "ζ = 1/2": [178, 178, 218, 218, 365, 365, 642, 642, 645, 645, 1119, 1119, 1199, 1199, 1231, 1231, 1419, 1419]}}, "density_of_states": {"bin_width_cm-1": 100, "percent_of_modes": [1, 13, 14, 6, 1, 7, 9, 4, 1, 2, 12, 8, 9, 3, 10, 1]}, "mean_frequency_cm-1": 757, "mean_frequency_by_element_cm-1": {"Mg": 245, "H": 1012}, "debye_temperature_of_the_mean_frequency_K": 1451, "widest_gap_cm-1": 54, "branch_groups": [{"branches": 10, "range_cm-1": [0, 838], "kinetic_energy_percent": {"Mg": 59, "H": 41}}, {"branches": 8, "range_cm-1": [892, 1517], "kinetic_energy_percent": {"H": 99}}], "zero_point_energy_meV_per_atom": 140.7, "vibrational_free_energy_meV_per_atom": {"50 K": 141, "100 K": 140, "200 K": 136, "298 K": 128, "600 K": 79, "1000 K": -28}, "vibrational_entropy_J_per_K_mol_atoms": {"50 K": 0.3, "100 K": 2.0, "200 K": 6.2, "298 K": 10.0, "600 K": 20.5, "1000 K": 30.9}, "isochoric_heat_capacity_J_per_K_mol_atoms": {"50 K": 1.1, "100 K": 4.0, "200 K": 8.1, "298 K": 11.4, "600 K": 18.4, "1000 K": 22.0}, "isochoric_specific_heat_at_298_K_J_per_g_K": 1.3, "mean_on_site_force_constant_N_per_m": {"Mg": 116, "H": 67}, "rms_displacement_along_one_axis_at_298_K_Å": {"Mg": 0.096, "H": 0.154}, "rms_displacement_along_one_axis_at_0_K_Å": {"Mg": 0.059, "H": 0.139}, "rms_displacement_by_axis_at_298_K_Å": {"Mg": {"c": 0.083, "perpendicular to c": 0.102}, "H": {"c": 0.14, "perpendicular to c": 0.16}}}, "measured": ["The measured heat capacity is 11.8 J/(K·mol of atoms), at 298 K (quoted by the CRC Handbook of Chemistry and Physics, 2000).", "The measured standard entropy is 10.37 J/(K·mol of atoms), at 298 K (quoted by the CRC Handbook of Chemistry and Physics, 2000).", "A measured heat capacity is at constant pressure, and so tends to lie above one at constant volume. It also includes any share of the spins and of the conduction electrons.", "A measured entropy includes any share of the spins and of the conduction electrons, and what expansion adds, which a value at a fixed volume leaves out.", "Measured: heat capacity 35.4 J/(mol K) (single crystal, 298 K).", "Measured: heat capacity 35.4 J/(mol K), or 11.8 J/(K·mol of atoms) (298.15 K, evaluated compilation).", "Measured: heat capacity 8.443 cal/(mol K) (298 K).", "Measured: standard entropy 31.09 J/(mol K) (298.15 K).", "Measured: standard entropy 31.1 J/(mol K) (single crystal, 298 K).", "Measured: standard entropy 31.1 J/(mol K), or 10.4 J/(K·mol of atoms) (single crystal, 298 K)."], "structure": {"cell": {"a": 4.485, "c": 2.996}, "sites": [["Mg", "2a", 0, 0, 0], ["H", "4f", 0.3047, 0.3047, 0]], "relaxed_in": "r²SCAN", "starting_structure": "a measured one from the Crystallography Open Database"}, "ground_state": {"method": "r²SCAN", "program": "dft", "energy_above_hull_meV_per_atom": 0, "magnetic_order": "none"}, "notes_on_the_results": {"notes": ["The optical frequencies at Γ are without the shift of the longitudinal modes, which takes none above the highest.", "The zone's boundary is listed only where a wave doubles the cell. The softest mode there has 97% of its kinetic energy on Mg, and moves the atoms mostly perpendicular to c. Mg moves furthest."]}, "run_times": {"this_property": ["r²SCAN single point, 17 runs: from 4 s (6 atoms, 256 k-points) to 16 s (12 atoms, 128 k-points) on 4 vCPUs (AMD EPYC), summing to 3.2 min.", "r²SCAN single point, 83 runs: from 6 s (24 atoms, 64 k-points) to 20 s (48 atoms, 32 k-points) on 16 vCPUs, summing to 14 min.", "r²SCAN DFPT permittivity and Born charges with their ground state (6 atoms, 144 k-points, further k-points of its own for the field's response): 8 s on 4 vCPUs (AMD EPYC).", "phonopy, phonon spectrum and thermal properties from given force constants (6 atoms): 3 s on 4 vCPUs (AMD EPYC).", "phonopy, phonon density of states from given force constants (6 atoms): 3 s on 4 vCPUs (AMD EPYC).", "phonopy, phonon dispersion from given force constants (6 atoms): 2 s on 4 vCPUs (AMD EPYC).", "Together these used 4.0 vCPU-hours."]}}